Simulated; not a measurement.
{"formula": "Ba3Pt4Ga2", "space_group": "C2/m", "property": "Bader charges", "method": {"name": "r²SCAN, with Bader's analysis of the density", "program": "our DFT code", "known_error": "In our tests on over 100 crystals, our DFT code's and VASP's mean charges of an element differed by 0.01 e in the median, and by about 0.3 e at most, in perchlorates, where our DFT code's match a calculation with all the electrons."}, "notes": ["Sites are numbered by element in the order of the structure's list, and are given only where an element's atoms differ by 0.05 e or more.", "A Bader charge is not an oxidation state: in a salt it's usually smaller, and in an alloy it also counts how the atoms share the space.", "Our own script averages the atoms' charges, and gives any maximum of the density on a bond between two like atoms of a non-metal or metalloid to those atoms.", "Electrons between the atoms, as in an electride, count as an atom's unless the density has a maximum there.", "The values leave out spin–orbit coupling."], "values": {"mean_charges_e": {"Ba": 1.29, "Pt": -1.14, "Ga": 0.35}, "charges_of_unlike_sites_e": {"Ba1": 1.32, "Ba2": 1.27, "Pt1": -1.2, "Pt2": -1.08}, "mean_basin_volumes_Å3": {"Ba": 26.8, "Pt": 29.4, "Ga": 17.3}}, "structure": {"cell": {"a": 12.187, "b": 4.429, "c": 9.189, "beta": 110.47}, "sites": [["Ba", "2a", 0, 0, 0], ["Ba", "4i", 0.3806, 0, 0.3123], ["Pt", "4i", 0.165, 0, 0.4263], ["Pt", "4i", 0.2764, 0, 0.9273], ["Ga", "4i", 0.337, 0, 0.6947]], "relaxed_in": "r²SCAN", "starting_structure": "a calculated one from the Alexandria database"}, "ground_state": {"method": "r²SCAN", "program": "our DFT code", "energy_above_hull_meV_per_atom": 44, "magnetic_order": "none"}, "run_times": {"this_property": ["Our DFT code, r²SCAN single point with Bader charges (9 atoms, 480 k-points): 19 s on 16 vCPUs (AMD EPYC)."]}}